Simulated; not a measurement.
{"defect": "a dangling bond on Ge, backed by two Ge and one O", "passivant": "Sb in place of the Ge", "place": "0.3 Å into the Ge from interface 2, the lower (001) face of Ge under HfO₂", "stack": "HfO₂ on Ge(001)", "series": ["one dangling bond's passivants (at H105, a dangling bond on Ge, backed by two Ge and one O) in a stack of HfO₂ on Ge(001), by the passivant"], "model": "The clean cell has 215 atoms and is 11.4 × 11.4 Å in the plane. It repeats 15 Å of Ge and 13 Å of amorphous HfO₂, with no vacuum. The cell is a periodic stack of 15 Å of Ge(001), at its own r²SCAN lattice in the plane, and 13 Å of amorphous HfO₂, of about 10.0 g/cm³. The channel's two faces have 24 Ge–O and 4 Ge–H bonds, and 2 Ge–Ge between their own atoms. The film has just enough oxygen to close every shell. The learned potentials NEP89 and PET-MAD melted the film and cooled it over about 160 ps, with restraints that kept the faces' chosen bonds, the layers and a small dipole, and kept it from crystallising. It was chosen from several such quenches for a clean gap and a weak field in the channel, in r²SCAN. r²SCAN made and undid 12 defects in it, to let it settle, and relaxed its atoms and its period. A real interface has many local structures, and this is only one model.", "method": "Plane-wave PAW DFT in our DFT code, with waves that fade out about a cutoff of 510 eV and end at 561, the one k-point (¼, ¼, ¼) and 0.01 eV of Gaussian smearing. The meta-GGA r²SCAN and the screened hybrid HSE06 each relaxed all the atoms, at a fixed lattice. The learned potential PET-MAD, which knows no charge, relaxed 11 starts of the bare defect and 14 with the passivant, and proposed their forms. Rough neutral single points, and then the relaxed states' orbitals, suggested which charges could be stable with the Fermi level between about -1.6 and 2.5 eV on HSE06's scale below. No charge past ±4 was tried, nor past ±2 in a cell that differs from the clean one only by an O atom or an added H. r²SCAN relaxed the likeliest forms, and any that were built by rule, with the charge +1, 0 or −1 when bare and 0, −1 or −2 with the passivant. In the end each charge's Gaussian was moved across the layers from the defect's centre, by its fitted dipole over that charge and by 4 Å at most. The dipole was fitted again there, and that correction is the one used unless it gave a lower energy. The forms were then ranked again. HSE06 relaxed the lowest of them, and further starts. Each charge's lowest state was then solved again with a free spin and a search for lower electronic states. A charge counts only if it stays at the defect, and its periodic images are removed by this study's own solution of Komsa and Pasquarello's model for layered dielectrics. The single points are only of the charges that HSE06 holds. So small a cell can't show a shallow level. A layer's band edges are calculated apart, in the same functional on a k-mesh, and lined up by the potential at its inner atoms. They are the bulk material's, and lack a thin layer's confinement, though a monolayer's are those of the lone sheet. A crystal's have r²SCAN's shift from spin–orbit coupling, which nothing else has, and a glass's lie in the tails of its bands. No energy has vibrations or temperature.", "known_errors": "Against 10 measured activation energies of H₂'s reaction with dangling bonds and of the H's loss, with zero-point terms, HSE06 was 0.35 eV off on average (16% of their size). That missed our marks, but beat predicting no change between like cases. The others' mean misses were: HISS 0.36 eV (17%), r²SCAN 0.39 eV (18%). At the Si and Ge of a channel, its barriers counted from H₂ in the gas were on average 0.33 eV too low (21%), and its energies to free an H atom 0.48 eV too high (18%). Some of the measured barriers count from H₂ dissolved in the oxide, which could move that first error by 0.1 eV (6%) either way. Those are all in Si, SiGe, SiC or SiO₂, and no other material's, passivant's or step's energy was checked. r²SCAN's anharmonic X–H stretches were on average 2.6% from 12 measured ones, some of them on free surfaces. That failed our check, as it did no better between like cases than predicting no change. Against 10 measured levels of dangling bonds at Si and SiC under SiO₂, HSE06 was 0.58 eV off on average (28% of the gap). That failed our check, as it did no better between like cases than predicting no change. On Si its +1/0 levels were on average 0.31 eV too low (28%), and its 0/−1 levels 0.13 eV too high (12%). On SiC those of a C adatom over a second-layer C, which may not be the measured centre, were 2.01 eV too high (62%). Against 46 measured levels of main-group defects in bulk crystals, placed in the middle of such stacks' channels, HSE06 gave a value for 43, and was 0.13 eV off on average (7% of the gap). That missed our marks, but beat predicting no change between like cases. Against 24 measured levels of transition metals placed likewise, HSE06 was 0.18 eV off on average (13% of the gap). That passed our check. Against 9 measured levels in insulators, which are less surely assigned, HSE06 gave a value for 7, and was 0.54 eV off on average (8% of the insulator's calculated gap), mostly too low. That missed our marks, but beat predicting no change between like cases. Against 36 measured valence offsets at insulators, HSE06 was 0.73 eV off on average (36% of their size), mostly too low. That missed our marks, but beat predicting no change between like cases. HSE06's isotropic hyperfine couplings were a median of 22% from 9 measured ones. That missed our marks, but beat predicting no change between like cases. This stack's HSE06 barrier for holes from Ge into amorphous HfO₂, as a mean over its interfaces, is 0.86 eV (32%) under the median of 6 laboratories' measurements, which span 0.6 eV. This stack's HSE06 barrier for electrons from Ge into amorphous HfO₂, as a mean over its interfaces, is 1.05 eV (53%) over the median of 3 laboratories' measurements. A 4×4 k-mesh moved r²SCAN's formation energies of seven defects by up to 0.03 eV (about 1%) in a stack on Si that is 12 Å wide, and a Si vacancy's by 0.18 eV (about 5%) in one of 11 Å. The search for forms had one round unless the method says two, and it can miss a lower one, above all in a glass. After one round, a harder search put some charge over 0.1 eV lower in r²SCAN in 18 of 70 random defects, by 0.55 eV on average (19% of those formation energies) and up to 1.3. After two, a third round did so in 8 of 50 others, by 0.47 eV on average (23% of those formation energies) and up to 1.0. A state with fewer than two unpaired electrons had our DFT code's light search for lower electronic states, and its standard one lowered none of 180 such states. In 139 defects, VASP's r²SCAN levels on the same structures differed by 0.02 eV on average (0.8% of the first layer's HSE06 gap). In 73 cases drawn at random, a wider search from another seed found a passivated form over 0.1 eV lower in r²SCAN for 21, by up to 3.44 eV (74% of its binding energy). In 69 cases, VASP's r²SCAN binding energy on the same structures differed by 0.03 eV on average (0.5%).", "notes": ["At a level outside the gap of Ge, one of the two charges would in time give its carrier to those bands. It stays at the defect here, since this thin cell's gap is wider or its own atoms hold it.", "With the passivant: In charge −2 the atoms ended in different forms in HSE06 and r²SCAN, so part of their difference is one of structure.", "With the passivant: In HSE06's charge −2 the stack has rebonded well beyond the defect, and an atom over 5 Å away has moved by over 1 Å. Its energy and levels include that rearrangement.", "With the passivant: The defect may have further levels in its own layer's wider gap, since a charge whose orbital lies in the bands of Ge can't be kept on it here."], "conventions": "Edges, levels and orbitals count from each functional's own valence edge of Ge, where that layer comes nearest to the bare defect. A built-in field makes that edge vary with depth, which moves any energy that changes the charge. A binding energy is what it takes to remove the passivant, and a reaction energy is negative where passivation gives energy off. A solid element has its r²SCAN structure, a dense k-mesh, and no spin unless it's Cr, Mn, Fe, Co or Ni. An energy at an edge or at mid-gap has the Fermi level there in Ge, and each defect in its lowest held charge. Atoms keep their numbers in the clean stack, added ones follow those, and z runs across the layers. Each near atom is at its periodic image nearest the defect, so a bond may cross the cell's edge. An IAO charge is an atom's charge in our DFT code's intrinsic atomic orbitals.", "band_edges_eV": {"HSE06": {"Ge": {"valence": 0.0, "conduction": 0.67}, "amorphous HfO₂": {"valence": -1.79, "conduction": 3.76}}, "HISS": {"Ge": {"valence": 0.0, "conduction": 0.93}, "amorphous HfO₂": {"valence": -2.1, "conduction": 4.26}}, "TASK": {"Ge": {"valence": 0.0, "conduction": 0.73}, "amorphous HfO₂": {"valence": -1.36, "conduction": 3.96}}, "r²SCAN": {"Ge": {"valence": 0.0, "conduction": 0.26}, "amorphous HfO₂": {"valence": -1.26, "conduction": 3.19}}, "G₀W₀ from HSE06, in the bulk crystal, on HSE06's scale, with no like correction to the defect's levels": {"known_error": "G₀W₀'s edges aren't shown to be better than the hybrids'.", "Ge": {"valence": -0.51, "conduction": 0.27}}}, "reaction_energy_at_mid-gap_eV": {"exchanging atoms with rhombohedral Sb and Ge": {"HSE06": -0.44, "HISS": -0.67, "r²SCAN": -0.42}}, "effect on the gap of Ge": {"bare, it has a deep level in the gap; with the passivant, it is neutral across the gap": ["HSE06", "HISS"], "bare, it has a deep level in the gap; with the passivant, it has a deep level in the gap": ["TASK"], "bare, it has the charge −1 across the gap, as a fixed charge or an ionised acceptor; with the passivant, it is neutral across the gap": ["r²SCAN"]}, "lowest_held_charges_as_the_Fermi_level_rises_through_that_gap": {"bare": {"HSE06": ["0", "−1"], "HISS": ["0", "−1"], "TASK": ["0", "−1"], "r²SCAN": ["−1"]}, "passivated": {"HSE06": ["0"], "HISS": ["0"], "TASK": ["0", "−1"], "r²SCAN": ["0"]}}, "charge_transition_levels_eV": {"bare": {"+1/0": {"HSE06": -0.28, "HISS": -0.15, "TASK": -0.41, "r²SCAN": -0.45}, "0/−1": {"HSE06": 0.08, "HISS": 0.33, "TASK": 0.09, "r²SCAN": -0.11}}, "passivated": {"0/−1": {"HSE06": 0.82, "HISS": 0.99, "TASK": 0.65, "r²SCAN": 0.59}}}, "agreement_of_the_functionals": {"all_give_the_reaction_with_the_elements_one_sign": true}, "bare_at_mid-gap_in_HSE06": [{"charge": "−1", "net_spin_moment_mu_B": 0, "atoms": [{"atom": "Ge3", "bonds_angstrom": {"O100": 2.015, "Ge11": 2.602, "Ge16": 2.624}, "bond_angles_degrees": [90.9, 95.2, 104.4], "iao_charge": 0.39, "iao_charge_in_the_clean_stack": 0.54}], "largest_move_of_a_host_atom_angstrom": {"within 5 Å": 0.53, "beyond": 0.07}, "included_correction_for_periodic_images_eV": 0.07}], "passivated_in_HSE06": [{"charge": "0", "net_spin_moment_mu_B": 0, "atoms": [{"atom": "Sb216", "bonds_angstrom": {"O100": 2.1, "Ge11": 2.693, "Ge16": 2.711}, "bond_angles_degrees": [94.0, 94.2, 103.6], "iao_charge": 0.78}, {"atom": "O93", "bonds_angstrom": {"Ge82": 1.712, "Hf214": 2.063}, "bond_angles_degrees": [140.9], "iao_charge": -0.8, "iao_charge_in_the_clean_stack": -0.8}, {"atom": "Hf137", "bonds_angstrom": {"O172": 2.003, "O167": 2.029, "O186": 2.03, "O211": 2.041, "O115": 2.124, "O89": 2.479}, "iao_charge": 1.54, "iao_charge_in_the_clean_stack": 1.56}, {"atom": "Hf119", "bonds_angstrom": {"O192": 1.993, "O159": 1.999, "O195": 2.006, "O151": 2.03, "O204": 2.086}, "iao_charge": 1.54, "iao_charge_in_the_clean_stack": 1.56}, {"atom": "O125", "bonds_angstrom": {"Hf153": 2.088, "Hf122": 2.159, "Hf202": 2.308, "Hf166": 2.449}, "bond_angles_degrees": [87.7, 91.4, 92.6, 102.5, 137.2, 158.8], "iao_charge": -0.78, "iao_charge_in_the_clean_stack": -0.79}, {"atom": "O190", "bonds_angstrom": {"Hf177": 2.089, "Hf166": 2.093, "Hf134": 2.103}, "bond_angles_degrees": [109.4, 110.7, 132.2], "iao_charge": -0.78, "iao_charge_in_the_clean_stack": -0.81}, {"atom": "Hf128", "bonds_angstrom": {"O195": 2.018, "O200": 2.033, "O165": 2.108, "O133": 2.157, "O171": 2.185, "O118": 2.189, "O201": 2.473}, "iao_charge": 1.56, "iao_charge_in_the_clean_stack": 1.59}, {"atom": "O196", "bonds_angstrom": {"Hf188": 2.1, "Hf145": 2.129, "Hf126": 2.132}, "bond_angles_degrees": [99.4, 108.6, 151.8], "iao_charge": -0.8, "iao_charge_in_the_clean_stack": -0.8}], "new_bonds_angstrom": {"Ge11–Sb216": 2.69, "Ge16–Sb216": 2.71, "O100–Sb216": 2.1, "O125–Hf202": 2.31, "Hf131–O198": 2.23}, "broken_bonds_angstrom": {"O93–Hf137": 3.22, "Hf119–O125": 3.03, "Hf119–O190": 3.37, "Hf128–O196": 3.01, "O150–Hf202": 3.02, "O151–Hf177": 3.0, "Hf153–O198": 3.04}, "largest_move_of_a_host_atom_angstrom": {"within 5 Å": 0.21, "beyond": 0.65}, "included_correction_for_periodic_images_eV": -0.02, "near_atoms_angstrom": {"Sb216": [0.0, 0.0, 0.0], "O100": [-1.28, 1.64, -0.25], "Ge11": [1.44, 1.17, 1.95], "Ge16": [-1.36, -1.61, 1.71], "O209": [-0.1, -2.46, -1.69], "O168": [2.39, -0.67, -1.96], "O114": [-0.84, 0.93, -3.37], "Hf185": [-1.43, 2.48, -2.2], "Ge6": [-2.48, 2.76, 0.65], "Hf149": [1.71, -2.45, -2.41], "Ge2": [2.82, 2.71, 0.67], "O212": [-3.05, -1.21, -2.25], "O104": [3.62, 1.74, -0.51], "O213": [0.44, 3.12, -2.8], "Ge24": [-2.71, -0.21, 3.24], "Hf112": [-1.8, -2.83, -2.65], "O102": [1.74, 3.92, -0.13], "O159": [-1.75, 0.32, -5.81], "O204": [-0.31, 3.01, -5.6], "O201": [-4.41, 1.07, -5.02], "O192": [-2.93, 3.38, -5.39], "Hf119": [-1.93, 2.15, -6.59], "Hf153": [-1.55, 5.01, -4.98], "O171": [4.33, 1.33, -5.71], "Hf134": [2.68, 0.9, -7.1], "Hf166": [1.1, 3.97, -7.1], "O190": [1.15, 2.06, -7.96], "O133": [5.59, 3.47, -5.47], "Hf202": [-1.97, -4.2, -7.3], "O125": [-1.1, 5.03, -7.02], "O195": [-3.55, 1.91, -7.75], "O165": [-5.14, -0.05, -7.2], "O151": [-1.37, 2.88, -8.4], "Hf128": [-5.44, 2.03, -7.05], "O200": [4.3, 1.68, -8.24], "O167": [3.1, 4.23, -7.93], "Hf177": [0.76, 1.39, -9.9], "O115": [0.72, 4.42, -9.16], "Hf145": [-2.86, 1.72, -9.68], "O118": [-5.35, 4.05, -7.9], "Hf122": [-1.37, 4.74, -9.15], "O172": [2.48, 2.44, -10.38], "Hf137": [2.7, 4.37, -9.92], "Hf188": [4.44, 1.63, -10.3], "O196": [-4.91, 2.19, -10.01], "O211": [2.61, -4.94, -9.95], "Hf126": [-4.83, 4.31, -9.8], "Hf214": [4.37, -3.8, -10.49], "O186": [4.61, 3.85, -10.39], "O89": [1.86, 4.57, -12.24], "O93": [4.14, -5.08, -12.09], "Ge82": [2.95, 5.73, -13.2]}}, {"charge": "−1", "net_spin_moment_mu_B": 1, "atoms": [{"atom": "Sb216", "bonds_angstrom": {"Ge16": 2.627, "Ge11": 2.638}, "bond_angles_degrees": [96.2], "iao_charge": 0.36}, {"atom": "O93", "bonds_angstrom": {"Ge82": 1.713, "Hf214": 2.063}, "bond_angles_degrees": [140.0], "iao_charge": -0.8, "iao_charge_in_the_clean_stack": -0.8}, {"atom": "Hf137", "bonds_angstrom": {"O172": 2.0, "O167": 2.02, "O186": 2.027, "O211": 2.04, "O115": 2.136, "O89": 2.49}, "iao_charge": 1.53, "iao_charge_in_the_clean_stack": 1.56}, {"atom": "O108", "bonds_angstrom": {"Ge6": 1.769, "Hf199": 2.056}, "bond_angles_degrees": [158.6], "iao_charge": -0.83, "iao_charge_in_the_clean_stack": -0.84}, {"atom": "Hf185", "bonds_angstrom": {"O100": 1.946, "O114": 2.0, "O178": 2.011, "O154": 2.04, "O213": 2.062}, "iao_charge": 1.51, "iao_charge_in_the_clean_stack": 1.55}, {"atom": "Hf119", "bonds_angstrom": {"O192": 1.992, "O159": 1.997, "O195": 2.009, "O151": 2.022, "O204": 2.079}, "iao_charge": 1.53, "iao_charge_in_the_clean_stack": 1.56}, {"atom": "O125", "bonds_angstrom": {"Hf153": 2.131, "Hf122": 2.159, "Hf202": 2.267, "Hf166": 2.494}, "bond_angles_degrees": [88.1, 88.9, 93.5, 103.4, 136.9, 159.7], "iao_charge": -0.8, "iao_charge_in_the_clean_stack": -0.79}, {"atom": "O190", "bonds_angstrom": {"Hf166": 2.087, "Hf177": 2.091, "Hf134": 2.102}, "bond_angles_degrees": [109.2, 110.7, 133.6], "iao_charge": -0.78, "iao_charge_in_the_clean_stack": -0.81}], "new_bonds_angstrom": {"Ge11–Sb216": 2.64, "Ge16–Sb216": 2.63, "O125–Hf202": 2.27, "Hf131–O198": 2.2}, "broken_bonds_angstrom": {"O93–Hf137": 3.23, "O108–Hf185": 3.21, "Hf119–O125": 3.03, "Hf119–O190": 3.43, "Hf128–O196": 3.06, "O150–Hf202": 3.09, "O151–Hf177": 3.07, "Hf153–O198": 3.11}, "largest_move_of_a_host_atom_angstrom": {"within 5 Å": 0.61, "beyond": 0.91}, "hirshfeld_spins": {"Sb216": 0.67}, "hyperfine_couplings_MHz": [{"atom": "Sb216", "isotope": "Sb-121", "isotropic": -231.6, "principal_values": [-712.1, -706.1, 723.5]}, {"atom": "O100", "isotope": "O-17", "isotropic": -57.6, "principal_values": [-67.9, -52.6, -52.4]}, {"atom": "Ge19", "isotope": "Ge-73", "isotropic": -16.1, "principal_values": [-17.5, -15.5, -15.3]}, {"atom": "O168", "isotope": "O-17", "isotropic": -8.1, "principal_values": [-13.8, -5.3, -5.3]}], "localised_orbitals": [{"eV": -0.21, "spin": "up", "filling": 1.0, "share_on_the_near_atoms": 0.44, "largest_shares": {"Sb216": 0.29}}, {"eV": -0.07, "spin": "up", "filling": 1.0, "share_on_the_near_atoms": 0.37, "largest_shares": {"Sb216": 0.22}}, {"eV": 1.41, "spin": "down", "filling": 0.0, "share_on_the_near_atoms": 0.61, "largest_shares": {"Sb216": 0.37}}], "included_correction_for_periodic_images_eV": 0.05}, {"charge": "−2", "net_spin_moment_mu_B": 0, "atoms": [{"atom": "Sb216", "bonds_angstrom": {"Ge16": 2.581, "Ge11": 2.592}, "bond_angles_degrees": [95.3], "iao_charge": -0.01}, {"atom": "O93", "bonds_angstrom": {"Ge82": 1.712, "Hf214": 2.072}, "bond_angles_degrees": [139.3], "iao_charge": -0.8, "iao_charge_in_the_clean_stack": -0.8}, {"atom": "Hf137", "bonds_angstrom": {"O172": 1.996, "O167": 2.016, "O186": 2.017, "O211": 2.047, "O115": 2.171, "O89": 2.478}, "iao_charge": 1.53, "iao_charge_in_the_clean_stack": 1.56}, {"atom": "O108", "bonds_angstrom": {"Ge6": 1.772, "Hf199": 2.039}, "bond_angles_degrees": [154.6], "iao_charge": -0.83, "iao_charge_in_the_clean_stack": -0.84}, {"atom": "Hf185", "bonds_angstrom": {"O100": 1.923, "O114": 2.014, "O178": 2.018, "O154": 2.047, "O213": 2.066}, "iao_charge": 1.52, "iao_charge_in_the_clean_stack": 1.55}, {"atom": "Hf119", "bonds_angstrom": {"O192": 1.988, "O159": 1.997, "O195": 2.008, "O151": 2.021, "O204": 2.076}, "iao_charge": 1.52, "iao_charge_in_the_clean_stack": 1.56}, {"atom": "O125", "bonds_angstrom": {"Hf153": 2.142, "Hf122": 2.149, "Hf202": 2.218, "Hf166": 2.588}, "bond_angles_degrees": [85.8, 89.7, 94.0, 103.2, 137.6, 161.6], "iao_charge": -0.8, "iao_charge_in_the_clean_stack": -0.79}, {"atom": "O190", "bonds_angstrom": {"Hf166": 2.058, "Hf177": 2.096, "Hf134": 2.109}, "bond_angles_degrees": [108.9, 110.2, 136.3], "iao_charge": -0.78, "iao_charge_in_the_clean_stack": -0.81}], "new_bonds_angstrom": {"Ge11–Sb216": 2.59, "Ge16–Sb216": 2.58, "O95–Hf177": 2.79, "O115–Hf197": 2.6, "Hf123–O178": 2.62, "O125–Hf202": 2.22, "Hf131–O198": 2.2, "O151–Hf166": 2.79}, "broken_bonds_angstrom": {"O93–Hf137": 3.18, "O108–Hf185": 3.35, "Hf119–O125": 3.04, "Hf119–O190": 3.53, "Hf128–O196": 3.09, "O130–Hf197": 2.93, "Hf131–O143": 2.89, "O150–Hf202": 3.18, "O151–Hf177": 3.16, "Hf153–O198": 3.17}, "largest_move_of_a_host_atom_angstrom": {"within 5 Å": 0.7, "beyond": 1.03}, "localised_orbitals": [{"eV": 0.81, "spin": "both", "filling": 1.0, "share_on_the_near_atoms": 0.78, "largest_shares": {"Sb216": 0.53}}], "included_correction_for_periodic_images_eV": 0.25}], "higher_forms_with_the_passivant": {"charge −1": {"r²SCAN": [{"eV_higher": 0.16, "net_spin_moment_mu_B": 1, "new_bonds_angstrom": {"Ge11–Sb216": 2.65, "Ge16–Sb216": 2.63}, "broken_bonds_angstrom": {"O108–Hf185": 3.18}}]}}, "run_times": ["r²SCAN relaxation in our DFT code, 7 runs (214 to 215 atoms): 202 to 739 s each on 16 vCPUs (AMD EPYC).", "search of the defect's forms with the learned potential PET-MAD, 2 runs (214 atoms): 159 to 180 s each on 16 vCPUs (AMD EPYC).", "r²SCAN single point with a search for lower states in our DFT code, 4 runs (214 to 215 atoms): 225 to 1,122 s each on 32 vCPUs (AMD EPYC).", "r²SCAN rough single points on the proposed forms in our DFT code, 3 runs (214 atoms): 184 to 256 s each on 16 vCPUs (AMD EPYC, AMD EPYC 9755, Intel Xeon 6975P-C).", "HSE06 relaxation in our DFT code (215 atoms): 27 s on one H200.", "HSE06 single point with a search for lower states in our DFT code, 3 runs (214 to 215 atoms): 62 to 68 s each on one H200.", "HSE06 relaxation in our DFT code, 3 runs (214 atoms): 433 to 1,280 s each on 32 vCPUs (AMD EPYC).", "HSE06 single point with a search for lower states in our DFT code, 4 runs (214 atoms): 62 to 68 s each on one H100.", "r²SCAN relaxation in our DFT code, 16 runs (214 to 215 atoms): 14 to 36 s each on one H100.", "r²SCAN single point with a search for lower states in our DFT code, 3 runs (214 atoms): 18 to 31 s each on one H100.", "HSE06 relaxation in our DFT code, 3 runs (214 atoms): 25 to 47 s each on one H100.", "HISS single point with a search for lower states in our DFT code, 4 runs (214 to 215 atoms): 84 to 97 s each on one H200.", "TASK single point with a search for lower states in our DFT code, 4 runs (214 to 215 atoms): 187 to 595 s each on 32 vCPUs (AMD EPYC).", "HISS single point with a search for lower states in our DFT code, 3 runs (214 atoms): 74 to 86 s each on one H100.", "TASK single point with a search for lower states in our DFT code, 3 runs (214 atoms): 19 to 20 s each on one H100."]}